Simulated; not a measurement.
{"material": "amorphous Si₅₀B₂₂Li₁₈Al₁₀ oxide", "nominal_atomic_percent": {"Al": 3.89, "B": 8.56, "Li": 7.0, "O": 61.09, "Si": 19.46}, "how_its_cells_were_made": "The learned potential PET-MAD-S 1.6 cooled 6 melts of about 103 atoms (starting temperature 4100 to 4500 K) at 110 to 120 K/ps, with its pressure corrected to DFT's, to 45% of their starting temperature, and then to 300 K in a few ps. VASP, in r²SCAN+rVV10 without spin, then relaxed each glass's atoms and volume at 0 K. Springs kept the hot anions from pairing. So fast a quench leaves more disorder than a real glass has, and the composition may really crystallise or unmix.", "cell": "Number 1 of 6. One cell's values scatter about the glass's.", "atoms_in_the_cell": {"Al": 4, "B": 9, "Li": 7, "O": 63, "Si": 20}, "structure": {"method": "A learned potential's quench, last relaxed in r²SCAN+rVV10 by our DFT code.", "cubic_cell_side_angstrom": 11.211, "positions_angstrom": {"Al": [[7.47, 10.04, 10.01], [9.84, 4.06, 6.84], [4.38, 7.37, 10.6], [5.36, 1.44, 5.55]], "B": [[8.19, 5.47, 3.82], [1.04, 1.62, 10.76], [0.39, 1.82, 6.75], [9.2, 6.17, 8.92], [2.69, 9.53, 4.33], [7.84, 7.84, 0.62], [7.41, 3.53, 5.24], [3.57, 4.94, 0.33], [4.92, 2.01, 8.3]], "Li": [[3.33, 1.92, 1.3], [3.42, 4.92, 8.76], [10.27, 6.76, 6.78], [8.45, 10.1, 1.96], [0.22, 5.07, 9.16], [7.04, 0.05, 7.38], [9.2, 1.67, 6.27]], "O": [[3.07, 8.7, 5.36], [4.05, 6.55, 6.65], [5.54, 1.32, 7.32], [6.23, 10.89, 2.31], [6.03, 6.76, 10.85], [6.35, 4.11, 10.78], [5.49, 1.77, 0.88], [3.37, 5.37, 1.61], [7.32, 9.6, 8.32], [2.03, 1.81, 9.87], [8.67, 0.11, 9.99], [1.68, 4.15, 8.61], [1.41, 1.69, 0.88], [6.54, 2.56, 4.97], [3.16, 9.35, 3.06], [8.4, 3.37, 6.18], [2.0, 3.97, 5.12], [1.53, 9.81, 1.07], [3.47, 5.8, 10.52], [5.62, 6.22, 2.66], [7.34, 4.75, 4.57], [4.26, 4.07, 3.66], [6.48, 7.47, 7.11], [6.08, 10.63, 10.88], [10.42, 10.07, 4.73], [11.15, 9.96, 10.12], [8.48, 0.09, 6.22], [1.61, 1.69, 7.3], [0.27, 0.67, 3.08], [10.95, 1.38, 10.44], [10.75, 4.97, 5.67], [5.9, 8.63, 3.86], [10.62, 2.57, 7.29], [8.03, 5.6, 9.48], [10.14, 10.56, 0.95], [1.57, 6.54, 5.73], [0.66, 5.48, 3.41], [8.59, 6.7, 0.84], [3.78, 8.44, 0.61], [8.55, 8.7, 6.05], [10.79, 5.33, 1.04], [3.8, 2.8, 8.12], [3.44, 6.5, 4.01], [8.97, 7.41, 8.15], [7.94, 6.82, 3.67], [3.77, 1.96, 5.16], [9.89, 5.26, 8.04], [10.26, 6.45, 9.95], [10.94, 7.94, 0.82], [11.02, 3.16, 2.45], [5.43, 1.99, 9.57], [4.43, 7.87, 8.91], [9.26, 4.89, 3.19], [2.33, 2.42, 3.02], [3.86, 11.03, 1.16], [1.82, 10.52, 4.67], [7.06, 8.28, 1.68], [8.18, 8.72, 10.87], [8.01, 10.14, 3.88], [0.07, 1.15, 5.59], [3.87, 3.57, 0.11], [5.51, 5.5, 8.59], [5.65, 11.04, 4.94]], "Si": [[8.87, 10.11, 5.29], [3.09, 7.09, 5.46], [2.2, 2.66, 8.47], [6.52, 5.52, 9.94], [4.2, 5.53, 2.99], [3.09, 9.59, 1.46], [7.82, 8.31, 7.47], [0.96, 5.22, 4.99], [5.13, 6.93, 7.82], [10.11, 6.62, 0.32], [6.61, 7.45, 3.0], [10.71, 4.75, 2.54], [6.35, 10.21, 3.79], [3.11, 3.1, 4.31], [0.1, 9.45, 0.47], [10.13, 11.19, 10.57], [5.47, 0.11, 0.94], [0.37, 11.18, 4.53], [5.32, 2.89, 10.9], [0.89, 1.99, 2.4]]}}, "density": {"method": "The volume that VASP's r²SCAN+rVV10 gave after the learned potential's quench.", "known_error": "It was 4% from the measured density (root mean square) in 45 oxide glasses and dense films.", "g_per_cm3": 2.15}, "thermal_conductivity": {"method": "Calculated by the harmonic theory of Allen and Feldman, in r²SCAN+rVV10 without spin, by our plane-wave PAW DFT code. That relaxed the cell's atoms again at its volume, to 0.003 eV/Å, and found its force constants by perturbation theory, at 500 eV and Γ. They were interpolated to 4×4×4 wavevectors, with the long-ranged forces of the Born charges. A mode's diffusivity sums its couplings to the others by the heat flux, and we gave that sum's delta function a Gaussian's standard deviation of 1.5 meV, which is four spacings of the lower half of the modes. The modes have Bose–Einstein statistics, and the structure is frozen at every temperature. Anharmonicity, the long free paths of sound waves, any electrons' heat and a film's interfaces are left out.", "known_error": "It usually reads low, and it failed its check on films. For about 55 bulk oxide glasses at room temperature, it gave a median 0.8 of the measured value, and 0.65 to 1.1 for eight in ten. About a quarter of those were measured as diffusivities, which we multiplied by our own heat capacities. For 19 oxide and nitride films the median was 0.8 too, but that range was 0.5 to 1.6, and it predicted the changes between one laboratory's films no better than assuming none. In–Zn and In–Ga–Zn oxides read 0.45 to 0.75, and no oxide of Hf or Zr could be checked. Other temperatures are nearly unchecked, and the cold values can be much lower still, as Si₃N₄'s was at 100 K.", "at_300_k_w_per_m_k": 0.837, "along_x_y_and_z_at_300_k_w_per_m_k": [0.803, 0.863, 0.845], "by_temperature_w_per_m_k": {"100 K": 0.422, "150 K": 0.581, "200 K": 0.693, "250 K": 0.775, "300 K": 0.837, "400 K": 0.922, "500 K": 0.977, "600 K": 1.01}}, "dielectric_response": {"method": "Perturbation theory in r²SCAN+rVV10 by our DFT code, on a shifted 2×2×2 mesh, with the ions' part from the harmonic modes at Γ. One soft mode can dominate that part in a cell.", "known_error": "These weren't themselves checked against measurements. In 356 oxide cells both constants were a median 2% above those of a method in VASP, whose static constant erred by about 25% against measured oxides. That one was 1.6 to 1.8 times too high for five of nine films with much La or Zr, and only 0.4 to 0.6 of the four highest measured constants, those of Nb₂O₅, SrTa₂O₆, LaLuO₃ and a bismuth borate.", "electronic_dielectric_constant": 2.18, "static_dielectric_constant": 4.68, "mean_born_charges_e": {"Al": 2.66, "B": 2.26, "Li": 1.05, "O": -1.6, "Si": 3.14}}, "run_times": ["r²SCAN+rVV10 relaxation, perturbation theory with a field and Allen–Feldman sums in our DFT code (103 atoms): 439 s on 16 vCPUs (AMD EPYC)."]}